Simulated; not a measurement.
{"formula": "Mg8Pd2In", "space_group": "C2/m", "property": "Bader charges", "method": {"name": "r²SCAN, with Bader's analysis of the density", "program": "our DFT code", "known_error": "In our tests on over 100 crystals, our DFT code's and VASP's mean charges of an element differed by 0.01 e in the median, and by about 0.3 e at most, in perchlorates, where our DFT code's match a calculation with all the electrons."}, "notes": ["Sites are numbered by element in the order of the structure's list, and are given only where an element's atoms differ by 0.05 e or more.", "A Bader charge is not an oxidation state: in a salt it's usually smaller, and in an alloy it also counts how the atoms share the space.", "Our own script averages the atoms' charges, and gives any maximum of the density on a bond between two like atoms of a non-metal or metalloid to those atoms.", "Electrons between the atoms, as in an electride, count as an atom's unless the density has a maximum there."], "values": {"mean_charges_e": {"Mg": 1.34, "Pd": -3.94, "In": -2.83}, "charges_of_unlike_sites_e": {"Mg1": 1.4, "Mg2": 1.26, "Mg3": 1.35}, "mean_basin_volumes_Å3": {"Mg": 9.4, "Pd": 51.8, "In": 54.7}}, "structure": {"cell": {"a": 8.12, "b": 12.018, "c": 4.925, "beta": 103.81}, "sites": [["Mg", "4g", 0, 0.2497, 0], ["Mg", "4i", 0.3828, 0, 0.1929], ["Mg", "8j", 0.1934, 0.1316, 0.578], ["Pd", "4h", 0, 0.3187, 0.5], ["In", "2a", 0, 0, 0]], "relaxed_in": "r²SCAN", "starting_structure": "a calculated one from the Alexandria database"}, "ground_state": {"method": "r²SCAN", "program": "our DFT code", "energy_above_hull_meV_per_atom": 59, "magnetic_order": "none"}, "notes_on_the_results": {"notes": ["The remaining notes are on the crystal's structure and ground state.", "Another structure of this formula, one from Alexandria in space group C2/m too but with its atoms arranged differently, lies 47 meV per atom below the crystal."]}, "run_times": {"this_property": ["Our DFT code, r²SCAN single point with Bader charges (11 atoms, 384 k-points): 38 s on 16 vCPUs (Intel Xeon)."]}}